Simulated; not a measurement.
{"formula": "Ba2ZnSbO6", "space_group": "Fm-3m", "property": "relaxed structure and formation energy", "method": {"name": "r²SCAN", "program": "dft", "known_error": "On oxides and halides in our tests, it missed measured formation enthalpies by 0.07 eV per atom and volumes by 1% on average. Its competing phases and elements may have used any of our builds. Put on one zero, their energies agreed within 0.13 meV per atom in nine of ten, but about one magnetic run in fifty ended in another state."}, "notes": ["A learned potential took the relaxation's first steps, and DFT finished it. No distortion of lower symmetry was looked for, except any that an order of spins or orbitals brings, so the crystal may be unstable against one.", "The values with spin–orbit coupling rest on a further run, with no atom moved and the spins started along c. All the others leave it out.", "The hull is built from a list of measured and predicted phases of these elements, in the same method. Most of those were relaxed by a learned potential and then loosely by DFT, which in a few left the potential's cell as it was.", "The states at the Fermi level are averaged over about 0.1 eV.", "The formation energy is relative to bcc Ba, hcp Zn, rhombohedral Sb and O₂ molecules.", "Our list of phases has no other structure of this formula, so none was compared.", "r²SCAN can give a metal moments that are too large, or that the real one lacks, and can choose the wrong order."], "caution": "Some of these results are doubtful; see the notes after them.", "structure": {"cell": {"a": 8.196}, "sites": [["Ba", "8c", 0.25, 0.25, 0.25], ["Zn", "4a", 0, 0, 0], ["Sb", "4b", 0.5, 0.5, 0.5], ["O", "24e", 0.2572, 0, 0]], "relaxed_in": "r²SCAN", "before_relaxation": {"source": "a calculated one from the Open Quantum Materials Database", "space_group": "Fm-3m", "cell": {"a": 8.205}, "sites": [["Ba", "8c", 0.25, 0.25, 0.25], ["Zn", "4a", 0, 0, 0], ["Sb", "4b", 0.5, 0.5, 0.5], ["O", "24e", 0.2562, 0, 0]]}}, "values": {"formation_energy_eV_per_atom": -2.158, "energy_above_hull_meV_per_atom": 60, "cohesive_energy_eV_per_atom": 4.67, "band_gap_eV": 0.0, "states_at_fermi_level_per_eV_per_atom": 0.65, "unenhanced_sommerfeld_coefficient_mJ_per_K2_per_mol_of_atoms": 1.53, "density_g_per_cm3": 6.73, "volume_Å3_per_atom": 13.77, "magnetic_order": "ferromagnetic", "kind_of_order_is_decided_in_this_method": true, "net_moment_μB_per_formula_unit": 1.0, "formation_energy_with_spin_orbit_eV_per_atom": -2.154, "band_gap_with_spin_orbit_eV": 0.0, "states_at_fermi_level_with_spin_orbit_per_eV_per_atom": 0.66, "dimensions_of_bonding": 3, "is_polar": false, "nearest_neighbours_Å": {"Sb–O": 1.99, "Zn–O": 2.11, "Ba–O": 2.9}, "neighbours": {"Ba": "12 O at 2.90 Å [BaO₁₂ cuboctahedron]", "Zn": "6 O at 2.11 Å [ZnO₆ octahedron]", "Sb": "6 O at 1.99 Å [SbO₆ octahedron]", "O": "1 Sb at 1.99 Å, 1 Zn at 2.11 Å (Sb–O–Zn 180°) and 4 Ba at 2.90 Å"}, "shortest_distances_of_other_pairs_Å": {"Ba–Zn": 3.55, "Ba–Sb": 3.55}, "lowest_mixture_of_other_formulas": [{"formula": "Ba3ZnSb2O9", "space_group": "P6_3/mmc", "share_of_atoms": 0.75, "formation_energy_eV_per_atom": -2.322, "structure_is_from": "the Materials Project"}, {"formula": "BaO2", "space_group": "I4/mmm", "share_of_atoms": 0.15, "formation_energy_eV_per_atom": -2.087, "structure_is_from": "the Materials Project"}, {"formula": "ZnO", "space_group": "P6_3mc", "share_of_atoms": 0.1, "formation_energy_eV_per_atom": -1.636, "structure_is_from": "the Materials Project"}], "energy_above_that_mixture_meV_per_atom": 60}, "notes_on_the_results": {"notes": ["Through its 12 O, Ba shares faces with 6 Ba, 4 Zn and 4 Sb, and corners with 12 Ba. Through its 6 O, Zn shares faces with 8 Ba, and corners with 6 Sb. Through its 6 O, Sb shares faces with 8 Ba, and corners with 6 Zn.", "The crystal's carriers and moments are those of holes in its anions' p bands. A functional without exact exchange spreads such holes too far, and so can a hybrid on the same symmetric structure. A real crystal would probably trap them, on single anions or in bonds between two, and not be a magnetic metal."]}, "run_times": {"relaxation_and_ground_state": ["The learned potential PET-MAD, first guess at the structure, which DFT may not use (10 atoms): 10 s on 4 vCPUs (Intel Xeon).", "r²SCAN single point, 12 runs: from 6 s (10 atoms, 5×5×5 k-mesh, light settings) to 46 s (20 atoms, 64 k-points, spin-polarised, light settings) on 4 vCPUs (Intel Xeon), summing to 4.7 min.", "r²SCAN single point (20 atoms, 64 k-points, spin-polarised, light settings): 6 s on 16 vCPUs (AMD EPYC).", "r²SCAN relaxation (10 atoms, 7×7×7 k-mesh, spin-polarised, 4 steps): 9 s on 16 vCPUs (Intel Xeon).", "r²SCAN single point with band energies (10 atoms, 9×9×9 k-mesh, bands at 72 k-points, spin-polarised): 27 s on 16 vCPUs (Intel Xeon).", "r²SCAN single point with band energies (10 atoms, 9×9×9 k-mesh, bands at 2 k-points, spin-polarised): 18 s on 4 vCPUs (Intel Xeon).", "r²SCAN single point with density of states (10 atoms, 5×5×5 k-mesh, 10×10×10 k-mesh for the density of states, spin-polarised): 40 s on 4 vCPUs (Intel Xeon).", "r²SCAN+SOC single point with density of states (10 atoms, 5×5×5 k-mesh, 10×10×10 k-mesh for the density of states): 31 s on 16 vCPUs (Intel Xeon).", "Together these used 43 vCPU-minutes."]}}